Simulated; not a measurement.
{"formula": "Cu2MgV2O8", "space_group": "P2_1/c", "property": "magnetic ground state among collinear orders", "method": {"name": "r²SCAN+U (U = 3 eV on Cu and 1 eV on V)", "program": "dft", "known_error": "It can choose the wrong order, or give one to a crystal that really has none, and on three antiferromagnets of divalent Cu in our tests, r²SCAN with a U made the strongest coupling 1.3 to 1.9 times the measured one. Its competing phases and elements may have used one too. Put on one zero, their energies agreed within 0.13 meV per atom in nine of ten, but about one magnetic run in fifty ended in another state."}, "notes": ["The moments are spins alone, and a site's is that within a sphere whose radius is about 0.4 of its atom's shortest bond.", "A label such as Cu1 counts that element's sites, in the structure's order.", "In our tests on ten oxides and oxychlorides of divalent Cu, the gap in r²SCAN with a U missed measured ones by 0.4 eV on average, and was from 1.0 too narrow to 0.4 too wide."], "caution": "Some of these results are doubtful; see the notes after them.", "structure": {"cell": {"a": 6.445, "b": 8.261, "c": 11.584, "beta": 90.29}, "sites": [["Cu", "4e", 0.1239, 0.0567, 0.376], ["Cu", "4e", 0.2639, 0.6851, 0.3726], ["Mg", "4e", 0.3875, 0.162, 0.95], ["V", "4e", 0.1085, 0.5856, 0.6333], ["V", "4e", 0.3958, 0.0396, 0.653], ["O", "4e", 0.0096, 0.0992, 0.1414], ["O", "4e", 0.0787, 0.2155, 0.9152], ["O", "4e", 0.1631, 0.5116, 0.0941], ["O", "4e", 0.1863, 0.6311, 0.7742], ["O", "4e", 0.31, 0.575, 0.5304], ["O", "4e", 0.3749, 0.0383, 0.7975], ["O", "4e", 0.4179, 0.105, 0.3849], ["O", "4e", 0.4623, 0.2322, 0.6055]], "relaxed_in": "r²SCAN+U (U = 3 eV on Cu and 1 eV on V)", "starting_structure": "a measured one from the Crystallography Open Database"}, "values": {"magnetic_order": "antiferromagnetic", "kind_of_order_is_decided_in_this_method": true, "net_moment_μB_per_formula_unit": 0.0, "site_moments_μB": {"Cu1": [0.7, -0.7], "Cu2": [0.71, -0.71], "O1": [0.04, -0.04], "O2": [0.04, -0.04], "O3": [0.05, -0.05], "O5": [0.04, -0.04], "O7": [0.05, -0.05], "O8": [0.06, -0.06]}, "list_of_orders": [{"order": "spins opposed in all of the Cu1–Cu2 pairs at 3.20 Å, none of the Cu1–Cu1 pairs at 3.42 Å, none of the Cu1–Cu2 pairs at 3.95 Å and all at 5.01 Å", "energy_meV_per_magnetic_atom": -3.0}, {"order": "the ground state's order (spins opposed in all of the Cu1–Cu2 pairs at 3.20 Å, none of the Cu1–Cu1 pairs at 3.42 Å, none of the Cu1–Cu2 pairs at 3.95 Å and none at 5.01 Å)", "energy_meV_per_magnetic_atom": -2.9}, {"order": "spins opposed in all of the Cu1–Cu2 pairs at 3.20 Å, all of the Cu1–Cu1 pairs at 3.42 Å, none of the Cu1–Cu2 pairs at 3.95 Å and none at 5.01 Å", "energy_meV_per_magnetic_atom": -2.8}, {"order": "parallel spins", "energy_meV_per_magnetic_atom": 0}]}, "ground_state": {"method": "r²SCAN+U", "program": "dft", "energy_above_hull_meV_per_atom": 0}, "notes_on_the_results": {"notes": ["By their coarse meshes of k-points, the list's energies can be several meV off.", "Spins are opposed in all of the Cu1–Cu2 pairs at 3.20 Å and in none of the Cu1–Cu1 pairs at 3.42 Å.", "This is the lowest state found from 53 collinear starts. The list's distances and energies, per Cu, are from rougher runs with fewer k-points, on the structure relaxed from parallel spins. With the full k-points, and relaxed only where that promised a gain, this state lies 3.0 meV per Cu below parallel spins. Relaxing this order promised next to no gain, so its structure is the one to which the parallel start relaxed. The order that is lowest in the list has no final run to set against this one, so the pattern of the opposed spins is in doubt. The list leaves out further states, from −2.6 up.", "The electrons with a U may settle in several states, and this is the lowest that a search found in this cell."]}}